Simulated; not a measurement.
{"formula": "Sr2Rh2GeSi", "space_group": "P4mm", "property": "band gap", "method": {"name": "HSE06, without phonons or spin–orbit coupling", "program": "dft", "known_error": "In our tests HSE06 closed several narrow gaps, of up to 0.3 eV, and an optical one of 0.75 eV. A zero can also be false where the real crystal has a lower symmetry."}, "structure": {"cell": {"a": 4.1, "c": 8.738}, "sites": [["Sr", "1a", 0, 0, 0], ["Sr", "1b", 0.5, 0.5, 0.3859], ["Rh", "2c", 0.5, 0, 0.6973], ["Ge", "1a", 0, 0, 0.5416], ["Si", "1b", 0.5, 0.5, 0.8319]], "relaxed_in": "r²SCAN+rVV10", "starting_structure": "a calculated one from the Open Quantum Materials Database"}, "values": {"band_gap_eV": 0.0}, "ground_state": {"method": "r²SCAN+rVV10", "program": "dft", "energy_above_hull_meV_per_atom": 36, "band_gap_eV": 0.0, "magnetic_order": "none"}, "run_times": {"this_property": ["HSE06 single point with band energies (6 atoms, 147 k-points, bands at 9 k-points): 21 s on 16 vCPUs (AMD EPYC)."]}}